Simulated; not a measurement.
{"formula": "La3FeInS7", "space_group": "P6_3", "property": "Bader charges", "method": {"name": "r²SCAN, with Bader's analysis of the density", "program": "our DFT code", "known_error": "In our tests on over 100 crystals, our DFT code's and VASP's mean charges of an element differed by 0.01 e in the median, and by about 0.3 e at most, in perchlorates, where our DFT code's match a calculation with all the electrons."}, "notes": ["Sites are numbered by element in the order of the structure's list, and are given only where an element's atoms differ by 0.05 e or more.", "A Bader charge is not an oxidation state: in a salt it's usually smaller, and in an alloy it also counts how the atoms share the space.", "Our own script averages the atoms' charges, and gives any maximum of the density on a bond between two like atoms of a non-metal or metalloid to those atoms.", "The remaining notes are on the crystal's structure and ground state.", "r²SCAN can choose the wrong magnetic order, or give one to a crystal that really has none."], "caution": "The crystal's structure or ground state is in some doubt; see the notes after the results.", "structure": {"cell": {"a": 10.179, "c": 6.337}, "sites": [["La", "6c", 0.1497, 0.3737, 0], ["Fe", "2a", 0, 0, 0.3109], ["In", "2b", "1/3", "2/3", 0.4275], ["S", "2b", "1/3", "2/3", 0.8067], ["S", "6c", 0.0829, 0.5683, 0.2613], ["S", "6c", 0.0939, 0.2268, 0.5722]], "relaxed_in": "r²SCAN", "starting_structure": "a measured one from the Crystallography Open Database"}, "values": {"mean_charges_e": {"La": 1.95, "Fe": 1.08, "In": 1.32, "S": -1.18}, "charges_of_unlike_sites_e": {"S1": -1.15, "S2": -1.14, "S3": -1.24}, "mean_basin_volumes_Å3": {"La": 20.9, "Fe": 11.2, "In": 17.3, "S": 27.6}}, "ground_state": {"method": "r²SCAN", "program": "our DFT code", "energy_above_hull_meV_per_atom": 13, "magnetic_order": "antiferromagnetic", "kind_of_order_is_decided_in_this_method": false}, "notes_on_the_results": {"notes": ["The remaining notes are on the crystal's structure and ground state.", "The magnetic order is undecided, since the states that were compared may fill their orbitals differently.", "A distortion to a lower symmetry strains the crystal by up to 0.6% and shifts atoms by up to 0.04 Å, which is averaged out in the structure that is given.", "Without a U, the gap in r²SCAN of a compound with moments on an open d shell can be several times too narrow."]}, "run_times": {"this_property": ["Our DFT code, r²SCAN single point with Bader charges (48 atoms, 40 k-points, spin-polarised): 5.4 min on 16 vCPUs (AMD EPYC)."]}}